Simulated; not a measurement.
{"formula": "Cs2Pd3S4", "space_group": "Fmmm", "property": "band gap under pressure", "method": {"name": "r²SCAN+rVV10, from cells of slightly less and more volume with the shape and atoms relaxed, at 0 K", "program": "dft", "known_error": "In our tests of r²SCAN on nine mostly stiff crystals without moments, the gap's dE/d ln V was on average 1.0 eV from the measured one and its dE/dP 7 meV per GPa, though a soft crystal's error per GPa can be many times that."}, "notes": ["The remaining notes are on the crystal's structure and ground state.", "The gap in r²SCAN+rVV10 is typically 20 to 30% too narrow, by our tests."], "caution": "Some of these results are doubtful; see the notes after them.", "values": {"gap_slope_with_pressure_meV_per_GPa": -23.9, "gap_slope_with_log_volume_eV": 0.62, "least_direct_gap_slope_with_log_volume_eV": 0.79, "hydrostatic_bulk_modulus_GPa": 25.9}, "structure": {"cell": {"a": 6.281, "b": 10.658, "c": 13.931}, "sites": [["Cs", "8i", 0, 0, 0.3388], ["Pd", "4a", 0, 0, 0], ["Pd", "8e", 0.25, 0.25, 0], ["S", "16m", 0, 0.1681, 0.1096]], "relaxed_in": "r²SCAN+rVV10", "starting_structure": "a measured one from the Crystallography Open Database"}, "ground_state": {"method": "r²SCAN+rVV10", "program": "dft", "energy_above_hull_meV_per_atom": 0, "band_gap_eV": 1.49, "magnetic_order": "none"}, "notes_on_the_results": {"notes": ["With 2% less and more volume (steps of 0.02 in ln V), and the shape and atoms relaxed, the pressure changes by +0.55 and −0.49 GPa, which is a bulk modulus of 25.9 GPa. Each 1% of volume changes a by 0.16%, b by 0.11% and c by 0.73%.", "The r²SCAN+rVV10 gap changes by −13 meV when squeezed and by +12 meV when stretched, so dE/d ln V is 0.62 eV and dE/dP is −23.9 meV per GPa.", "The least direct gap changes by −17 meV when squeezed and by +15 meV when stretched, so its dE/d ln V is 0.79 eV and its dE/dP is −30.7 meV per GPa.", "A slope of under 1 eV in the volume is within the method's error, so even its sign is unsure.", "The remaining notes are on the crystal's structure and ground state.", "The crystal's relaxation began in space group C2/m with 9 atoms in the primitive cell, and ended within 0.03 Å of the higher symmetry of space group Fmmm."]}, "run_times": {"this_property": ["r²SCAN+rVV10 relaxation in a fixed cell, 7 runs (9 atoms, 180 k-points): from 11 s (1 step) to 20 s (4 steps) on 16 vCPUs (AMD EPYC), summing to 95 s.", "r²SCAN+rVV10 single point with band energies (9 atoms, 45 k-points, bands at 35 k-points): 22 s on 4 vCPUs (AMD EPYC).", "r²SCAN+rVV10 single point with band energies, 2 runs (9 atoms, 45 k-points): 7 s (bands at 63 k-points) and 7 s (bands at 60 k-points) on 16 vCPUs (AMD EPYC).", "Together these used 31 vCPU-minutes."]}}